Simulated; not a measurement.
{"formula": "Ca2YPaSb4", "space_group": "P2/m", "property": "band gap", "method": {"name": "HSE06, without phonons or spin–orbit coupling, but for the values that name the coupling", "program": "dft", "known_error": "In our three tests on gaps that end in an empty f level, HSE06 without spin–orbit coupling lay 0 to 1.1 eV above the measured optical gap."}, "notes": ["The change that spin–orbit coupling makes to the gap is from HSE06 made self-consistent with it.", "The remaining notes are on the crystal's structure and ground state.", "Few compounds of Pa have been made, so a missing competing phase is likelier than usual.", "The ground state's two gaps alone don't show whether spin–orbit coupling has inverted the bands."], "caution": "Some of these results are doubtful; see the notes after them.", "values": {"band_gap_eV": 0.41, "gap_type": "direct", "valence_top_at": "Γ", "conduction_bottom_at": "Γ", "least_direct_gap_eV": 0.41, "band_gap_with_spin_orbit_eV": 0.27, "least_direct_gap_with_spin_orbit_eV": 0.27}, "structure": {"cell": {"a": 7.629, "b": 4.454, "c": 7.7, "beta": 109.33}, "sites": [["Ca", "1a", 0, 0, 0], ["Ca", "1e", 0.5, 0.5, 0], ["Y", "1f", 0, 0.5, 0.5], ["Pa", "1g", 0.5, 0, 0.5], ["Sb", "2m", 0.2516, 0, 0.7367], ["Sb", "2n", 0.2594, 0.5, 0.2645]], "relaxed_in": "r²SCAN+rVV10", "starting_structure": "a calculated one from the Alexandria database"}, "ground_state": {"method": "r²SCAN+rVV10", "program": "dft", "energy_above_hull_meV_per_atom": 7, "band_gap_eV": 0.39, "band_gap_with_spin_orbit_eV": 0.26, "magnetic_order": "none"}, "notes_on_the_results": {"notes": ["In so narrow a gap the coupling may have inverted the bands, which this calculation doesn't check."]}, "run_times": {"this_property": ["HSE06 single point with band energies, 3 runs (8 atoms): from 1.9 min (30 k-points, bands at 6 k-points) to 2.4 min (54 k-points, bands at 6 k-points) on 16 vCPUs (Intel Xeon), summing to 6.3 min.", "HSE06+SOC single point (8 atoms, 45 k-points): 9.2 min on 16 vCPUs (Intel Xeon).", "HSE06+SOC single point with band energies, 2 runs (8 atoms, 45 k-points, bands at 7 k-points): 19 to 22 min each on 16 vCPUs (Intel Xeon).", "Together these used 15 vCPU-hours."]}}